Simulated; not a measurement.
{"formula": "Ba2NdAlO5", "space_group": "P2_1", "property": "phonon spectrum", "method": {"name": "harmonic phonons by finite displacements in r²SCAN", "program": "Our DFT code for the forces and phonopy 4.13 for the interpolation, with our own scripts for the force constants and sums", "known_error": "In our tests of r²SCAN on insulators without moments, the highest optical frequency at Γ, without any longitudinal shift, was typically 1.3% from the measured one (91 crystals) and the entropy at 298 K 1.2% (62), with nine in ten within about 6 and 4%, but one soft polar mode was 30% too low."}, "notes": ["The force constants are from frozen waves at 8 distinct wavevectors, on a superlattice that is at least 12 Å across.", "The LO–TO splitting is from Born charges and ε∞ found by perturbation theory in our DFT code with r²SCAN.", "The optical frequencies at Γ are without the shift of the longitudinal modes.", "The sums over the modes are given whether or not the crystal survives to each temperature, and leave out anharmonicity and thermal expansion.", "The sums also lack the part of the 4f electrons that are held in the core.", "An instability between the calculated wavevectors could be missed, as could a weak one to a uniform strain.", "The Debye temperature is that of a Debye spectrum with the same mean frequency, and can lie far from the usual one, which rests on the sound waves.", "The dispersion's lines are in the reciprocal axes of the conventional cell, and run from Γ up to the wave that doubles the primitive cell. A point with * is interpolated, which is least sure for the lowest branches, and can make a real mode imaginary. At ζ = 0 the longitudinal modes have their shift for that direction.", "Wavevectors q are in the reciprocal axes of the conventional cell.", "Our tests of these vibrations against measurement had no crystal with a partly filled 4f shell in the core.", "The remaining notes are on the crystal's structure and ground state.", "Nd is calculated as trivalent, with its 4f electrons held in the core, so their moment and levels are left out. Its PAW file is pslibrary's, regenerated with an added f projector that was set by agreement with VASP.", "The gap in r²SCAN is usually too narrow, but the 4f levels that are left out, above all Pr's and Tb's, can really lie inside a wide gap, and make the real one narrower still."], "values": {"has_imaginary_modes": false, "highest_frequency_cm-1": 797, "optical_frequencies_at_gamma_cm-1": [48, 52, 55, 62, 63, 72, 82, 85, 89, 103, 117, 122, 127, 130, 144, 145, 146, 154, 163, 174, 175, 181, 188, 205, 210, 220, 222, 244, 262, 265, 281, 291, 314, 337, 379, 413, 416, 423, 437, 440, 456, 456, 541, 683, 694, 702, 707, 709, 715, 733, 753], "highest_longitudinal_frequency_at_gamma_cm-1": 797, "frequencies_at_zone_boundary_cm-1": {"q = (0, 0, 1/2)": [26, 45, 55, 61, 62, 64, 68, 76, 85, 90, 98, 102, 114, 116, 120, 132, 135, 137, 144, 146, 162, 167, 174, 180, 191, 197, 207, 223, 231, 236, 265, 275, 284, 306, 309, 329, 342, 348, 412, 420, 424, 435, 437, 454, 459, 550, 681, 698, 707, 708, 717, 730, 745, 791], "q = (1/2, 0, 0)": [37, 49, 53, 60, 63, 77, 77, 82, 85, 86, 92, 100, 103, 118, 120, 123, 124, 132, 144, 144, 161, 163, 173, 178, 183, 203, 212, 219, 242, 248, 259, 281, 288, 300, 308, 322, 323, 342, 419, 421, 430, 438, 446, 454, 461, 562, 679, 695, 700, 706, 711, 724, 766, 769], "q = (0, 1/2, 1/2)": [38, 38, 62, 62, 73, 73, 80, 80, 90, 90, 102, 102, 119, 119, 130, 130, 149, 149, 160, 160, 169, 169, 177, 177, 199, 199, 227, 227, 239, 239, 258, 258, 284, 284, 315, 315, 351, 351, 410, 410, 422, 422, 452, 452, 514, 514, 685, 685, 710, 710, 720, 720, 771, 771], "q = (1/2, 0, 1/2)": [40, 49, 52, 54, 62, 66, 73, 85, 89, 100, 106, 107, 114, 117, 119, 125, 131, 133, 142, 151, 155, 160, 166, 177, 184, 195, 207, 214, 215, 230, 260, 273, 281, 300, 315, 327, 334, 349, 410, 423, 425, 436, 446, 449, 470, 584, 690, 698, 706, 708, 710, 720, 740, 782], "q = (0, 1/2, 0)": [40, 40, 47, 47, 67, 67, 73, 73, 86, 86, 102, 102, 120, 120, 132, 132, 141, 141, 154, 154, 178, 178, 185, 185, 195, 195, 206, 206, 227, 227, 255, 255, 268, 268, 316, 316, 349, 349, 425, 425, 435, 435, 454, 454, 517, 517, 687, 687, 701, 701, 725, 725, 765, 765], "q = (1/2, 1/2, 1/2)": [46, 46, 67, 67, 68, 68, 80, 80, 93, 93, 102, 102, 117, 117, 138, 138, 145, 145, 162, 162, 170, 170, 186, 186, 198, 198, 212, 212, 226, 226, 250, 250, 284, 284, 308, 308, 337, 337, 412, 412, 426, 426, 467, 467, 515, 515, 693, 693, 708, 708, 726, 726, 752, 752], "q = (1/2, 1/2, 0)": [46, 46, 58, 58, 72, 72, 77, 77, 94, 94, 102, 102, 119, 119, 134, 134, 143, 143, 158, 158, 174, 174, 179, 179, 202, 202, 223, 223, 241, 241, 254, 254, 284, 284, 305, 305, 335, 335, 418, 418, 436, 436, 455, 455, 513, 513, 683, 683, 703, 703, 726, 726, 766, 766]}, "dispersion_cm-1": {"(ζ, 0, 0)": {"ζ = 0": [0, 0, 0, 48, 52, 55, 62, 64, 72, 82, 85, 89, 103, 122, 124, 127, 134, 144, 145, 148, 154, 164, 175, 181, 185, 201, 210, 214, 220, 244, 256, 265, 272, 291, 314, 326, 346, 380, 416, 422, 426, 440, 442, 456, 457, 568, 683, 694, 701, 707, 710, 733, 739, 779], "ζ = 1/4*": [28, 36, 48, 53, 57, 63, 70, 73, 78, 86, 87, 93, 104, 121, 123, 127, 129, 136, 144, 150, 155, 164, 172, 183, 185, 197, 209, 224, 232, 236, 258, 275, 286, 293, 305, 323, 337, 364, 416, 423, 428, 439, 445, 455, 459, 565, 681, 694, 701, 707, 710, 726, 753, 776], "ζ = 1/2": [37, 49, 53, 60, 63, 77, 77, 82, 85, 86, 92, 100, 103, 118, 120, 123, 124, 132, 144, 144, 161, 163, 173, 178, 183, 203, 212, 219, 242, 248, 259, 281, 288, 300, 308, 322, 323, 342, 419, 421, 430, 438, 446, 454, 461, 562, 679, 695, 700, 706, 711, 724, 766, 769]}, "(0, ζ, 0)": {"ζ = 0": [0, 0, 0, 48, 54, 55, 63, 64, 73, 82, 85, 98, 117, 122, 126, 127, 130, 144, 145, 146, 156, 163, 174, 176, 188, 205, 208, 220, 222, 241, 262, 264, 280, 281, 292, 329, 337, 379, 413, 420, 423, 437, 440, 456, 503, 541, 685, 694, 702, 709, 715, 733, 753, 769], "ζ = 1/4*": [25, 33, 46, 56, 61, 62, 65, 70, 74, 83, 96, 97, 117, 122, 128, 130, 132, 146, 148, 155, 172, 175, 176, 179, 184, 198, 206, 212, 230, 233, 256, 260, 271, 277, 306, 330, 333, 368, 416, 424, 426, 444, 447, 454, 502, 536, 685, 691, 702, 703, 720, 730, 758, 769], "ζ = 1/2": [40, 40, 47, 47, 67, 67, 73, 73, 86, 86, 102, 102, 120, 120, 132, 132, 141, 141, 154, 154, 178, 178, 185, 185, 195, 195, 206, 206, 227, 227, 255, 255, 268, 268, 316, 316, 349, 349, 425, 425, 435, 435, 454, 454, 517, 517, 687, 687, 701, 701, 725, 725, 765, 765]}, "(0, 0, ζ)": {"ζ = 0": [0, 0, 0, 48, 52, 56, 62, 63, 72, 82, 85, 89, 103, 120, 122, 127, 131, 144, 146, 150, 154, 163, 175, 181, 186, 197, 210, 211, 220, 244, 254, 265, 278, 291, 314, 325, 339, 388, 416, 422, 430, 440, 446, 456, 457, 552, 683, 694, 701, 707, 709, 733, 744, 790], "ζ = 1/4*": [21, 32, 49, 55, 56, 61, 69, 71, 74, 82, 91, 97, 103, 119, 126, 129, 130, 138, 146, 150, 157, 167, 176, 178, 193, 198, 207, 216, 226, 236, 256, 272, 289, 293, 312, 324, 335, 375, 415, 419, 427, 436, 446, 453, 458, 551, 682, 695, 706, 707, 712, 732, 744, 790], "ζ = 1/2": [26, 45, 55, 61, 62, 64, 68, 76, 85, 90, 98, 102, 114, 116, 120, 132, 135, 137, 144, 146, 162, 167, 174, 180, 191, 197, 207, 223, 231, 236, 265, 275, 284, 306, 309, 329, 342, 348, 412, 420, 424, 435, 437, 454, 459, 550, 681, 698, 707, 708, 717, 730, 745, 791]}}, "density_of_states": {"bin_width_cm-1": 40, "percent_of_modes": [2, 12, 11, 12, 10, 8, 5, 5, 4, 0, 7, 5, 1, 1, 0, 0, 0, 9, 4, 2]}, "mean_frequency_cm-1": 291, "mean_frequency_by_element_cm-1": {"Ba": 95, "Nd": 143, "Al": 478, "O": 361}, "debye_temperature_of_the_mean_frequency_K": 558, "widest_gap_cm-1": 75, "branch_groups": [{"branches": 38, "range_cm-1": [0, 388], "kinetic_energy_percent": {"O": 48, "Ba": 31, "Nd": 15}}, {"branches": 8, "range_cm-1": [407, 604], "kinetic_energy_percent": {"O": 76, "Al": 23}}, {"branches": 8, "range_cm-1": [679, 797], "kinetic_energy_percent": {"O": 71, "Al": 29}}], "zero_point_energy_meV_per_atom": 54.1, "vibrational_free_energy_meV_per_atom": {"50 K": 54, "100 K": 50, "200 K": 35, "298 K": 12, "600 K": -99, "1000 K": -302}, "vibrational_entropy_J_per_K_mol_atoms": {"50 K": 3.3, "100 K": 9.2, "200 K": 19.2, "298 K": 26.8, "600 K": 42.4, "1000 K": 54.6}, "isochoric_heat_capacity_J_per_K_mol_atoms": {"50 K": 5.8, "100 K": 11.5, "200 K": 17.5, "298 K": 20.4, "600 K": 23.5, "1000 K": 24.4}, "isochoric_specific_heat_at_298_K_J_per_g_K": 0.35, "mean_on_site_force_constant_N_per_m": {"Ba": 95, "Nd": 224, "Al": 440, "O": 163}, "rms_displacement_along_one_axis_at_298_K_Å": {"Ba": 0.104, "Nd": 0.079, "Al": 0.074, "O": 0.117}, "rms_displacement_along_one_axis_at_0_K_Å": {"Ba": 0.04, "Nd": 0.033, "Al": 0.044, "O": 0.066}, "rms_displacement_by_axis_at_298_K_Å": {"Ba": {"a": 0.1, "b": 0.121, "c": 0.091}, "Nd": {"a": 0.075, "b": 0.075, "c": 0.076}, "Al": {"a": 0.075, "b": 0.077, "c": 0.07}, "O": {"a": 0.114, "b": 0.127, "c": 0.109}}}, "structure": {"cell": {"a": 7.371, "b": 6.145, "c": 7.567, "beta": 118.19}, "sites": [["Ba", "2a", 0.1379, 0, 0.3967], ["Ba", "2a", 0.2984, 0.5027, 0.1448], ["Nd", "2a", 0.4048, 0.4981, 0.6703], ["Al", "2a", 0.17, 0.9837, 0.8349], ["O", "2a", 0.0904, 0.5221, 0.3501], ["O", "2a", 0.2193, 0.016, 0.0862], ["O", "2a", 0.2305, 0.7143, 0.7981], ["O", "2a", 0.3156, 0.1716, 0.7759], ["O", "2a", 0.4988, 0.7655, 0.5144]], "relaxed_in": "r²SCAN", "starting_structure": "a calculated one from the Materials Project"}, "ground_state": {"method": "r²SCAN", "program": "our DFT code", "energy_above_hull_meV_per_atom": 14, "magnetic_order_without_4f_moments": "none"}, "notes_on_the_results": {"notes": ["The zone's boundary is listed only where a wave doubles the cell. The softest mode there has 72% of its kinetic energy on Ba and 18% on Nd, and moves the atoms mostly along b. Ba moves furthest."]}, "run_times": {"this_property": ["Our DFT code, r²SCAN single point, 55 runs (18 atoms, 48 k-points): 18 to 40 s each on 4 vCPUs (AMD EPYC), summing to 26 min.", "Our DFT code, r²SCAN single point, 189 runs (36 atoms, 24 k-points): 16 to 49 s each on 16 vCPUs, summing to 69 min.", "Our DFT code, r²SCAN DFPT permittivity and Born charges with their ground state (18 atoms, 36 k-points, 96-point k-mesh for the field's response in a reduced basis): 8.5 min on 4 vCPUs (Intel Xeon Platinum 8488C).", "phonopy, phonon spectrum and thermal properties from given force constants (18 atoms): 5 s on 4 vCPUs (AMD EPYC).", "phonopy, phonon density of states from given force constants (18 atoms): 3 s on 4 vCPUs (AMD EPYC).", "phonopy, phonon dispersion from given force constants (18 atoms): 2 s on 4 vCPUs (AMD EPYC).", "Together these used 21 vCPU-hours."]}}